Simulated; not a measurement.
{"formula": "TlTaS3", "space_group": "Pnma", "property": "relaxed structure and ground state", "method": {"name": "B3LYP", "program": "dft", "in_general": "The crystal is relaxed with density functional theory in a plane-wave PAW code, using B3LYP, a hybrid functional that was fitted to molecules, with a fifth of exact exchange, with spin. DFT starts from a learned potential's guess (PET-MAD or PET-OMat) where that lies near the starting structure, and from the starting structure too where the guess goes far. A few collinear magnetic orders are tried wherever a moment survives, and the relaxation keeps the starting symmetry unless such an order lowers it. All this is at 0 K, for perfectly ordered crystals, without zero-point energy, spin–orbit coupling, a Hubbard U or long-range dispersion forces. Here r²SCAN relaxes each crystal first and searches its magnetic orders. B3LYP then relaxes it again on a coarser k-mesh, and its energy is corrected to the usual mesh by the change that r²SCAN shows between the two. In HSE06, where we tested it, that leaves an error of about 2 meV per atom in an insulator, and up to 20 in a metal. Where both functionals give a crystal no moments and a gap of over 0.15 eV, and r²SCAN shows that the coarser mesh displaces its structure, that is corrected in the same way.", "caveats": ["Spin–orbit coupling, which is left out, may narrow this gap. In our tests on 202 insulators with thallium, pooled over methods from PBE and r²SCAN to hybrids and G₀W₀, it took 0.15 eV off the gap in the median, and up to 1.0."]}, "values": {"volume_Å3_per_atom": 26.27, "density_g_per_cm3": 6.09, "formation_energy_eV_per_atom": -0.976, "band_gap_eV": 1.99, "least_direct_gap_eV": 1.99, "magnetic_order": "none"}, "structure": {"cell": {"a": 9.759, "b": 3.583, "c": 15.024}, "sites": [["Tl", "4c", 0.0024, 0.25, 0.1736], ["Ta", "4c", 0.3431, 0.25, 0.9302], ["S", "4c", 0.2582, 0.25, 0.7912], ["S", "4c", 0.2978, 0.25, 0.4968], ["S", "4c", 0.4814, 0.25, 0.0945]], "relaxed_in": "B3LYP", "starting_structure": "a measured one from the Crystallography Open Database", "before_relaxation": {"space_group": "Pnma", "cell": {"a": 9.228, "b": 3.503, "c": 14.209}, "sites": [["Tl", "4c", 0.0272, 0.25, 0.1708], ["Ta", "4c", 0.3393, 0.25, 0.9306], ["S", "4c", 0.2454, 0.25, 0.7854], ["S", "4c", 0.3105, 0.25, 0.5015], ["S", "4c", 0.4758, 0.25, 0.1]]}}, "measured": ["Measured at an unlisted temperature: a = 9.228 Å, b = 3.503 Å and c = 14.209 Å (Teske et al., Zeitschrift für anorganische und allgemeine Chemie 628, 1511, 2002; COD 1535386). The relaxed volume is 14.4% larger. In the measured cell, the relaxed fractional coordinates put every atom within 0.24 Å of its measured place."], "notes_on_the_results": {"notes": ["Relaxed TlTaS₃: space group Pnma, 20 atoms in the primitive cell, 26.27 Å³ per atom, 6.09 g/cm³", "Neighbours: Tl has 8 S at 3.16 to 3.75 Å and 2 Tl at 3.58 Å. Ta has 6 S (5 at 2.25 to 2.51 and 1 at 2.81 Å) [TaS₆ octahedron, uneven bonds, angles 79 to 100°]. S1 has 1 Ta at 2.25 Å and 4 Tl (2 at 3.16 and 2 at 3.43 Å). S2 has 2 Ta at 2.47 Å (93° apart) and 3 Tl (1 at 3.25 and 2 at 3.75 Å). S3 has 3 Ta (2 at 2.51 and 1 at 2.81 Å, the nearest two 91° apart) and 1 Tl at 3.49 Å. The shortest Ta–Ta distance is 3.58 Å.", "Formation energy: −0.976 eV per atom, from hcp Tl (space group P6_3/mmc), bcc Ta (space group Im-3m) and orthorhombic S₈ (space group Fddd).", "Magnetism: no moments. No lower state with moments came from a search in r²SCAN, or from a start with high spins in B3LYP.", "r²SCAN had relaxed the crystal to 23.76 Å³ per atom.", "Band gap (B3LYP): 1.99 eV, direct, at a point near k = (0.17, 0, 0). Spin–orbit coupling, which is left out, may narrow this gap. In our tests on 202 insulators with thallium, pooled over methods from PBE and r²SCAN to hybrids and G₀W₀, it took 0.15 eV off the gap in the median, and up to 1.0. On this structure r²SCAN's gap is 1.12 eV, from a point near k = (0, 0.17, 0) to a point near k = (0.28, 0, 0), and its least direct gap is 1.13 eV. Here k is in the reciprocal axes of the conventional cell."]}, "run_times": {"this_calculation": ["r²SCAN single point, 3 runs (20 atoms): from 9 s (24 k-points) to 16 s (96 k-points) on 4 vCPUs (AMD EPYC), summing to 36 s.", "r²SCAN single point (20 atoms, 96 k-points): 7 s on 16 vCPUs (AMD EPYC).", "r²SCAN relaxation, 2 runs (20 atoms): 8 s (84 k-points, 2 steps) and 12 s (42 k-points, 9 steps) on 16 vCPUs (AMD EPYC).", "B3LYP single point, 2 runs (20 atoms, 24 k-points): 25 s and 2.9 min (spin-polarised) on 16 vCPUs.", "B3LYP single point, 2 runs (20 atoms, 24 k-points): 4.1 min (spin-polarised) and 5.1 min on 16 vCPUs (AMD EPYC).", "PBEsol+U single point (20 atoms, 6 k-points, spin-polarised): 7 s on 4 vCPUs (AMD EPYC).", "B3LYP relaxation (20 atoms, 24 k-points, 9 steps): 3.3 min on 16 vCPUs (Intel Xeon).", "r²SCAN single point with band energies, 2 runs (20 atoms, 20 k-points): 9 s (bands at 20 k-points) and 12 s (bands at 44 k-points) on 16 vCPUs (Intel Xeon).", "B3LYP single point with band energies (20 atoms, 32 k-points, bands at 5 k-points): 44 s on 32 vCPUs (AMD EPYC).", "Together these used 4.9 vCPU-hours."]}}